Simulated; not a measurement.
{"formula": "SrRh6Se8", "space_group": "R-3", "property": "optical response and colour of a metal", "method": {"name": "r²SCAN", "program": "dft", "known_error": "In our tests on 21 metals, its reflectance near 633 nm missed the measured one by 4 percentage points in the median, but by 19 to 28 in copper, TiN and AuAl₂, and in an earlier test by 38 in VN."}, "notes": ["The spectrum is that of independent particles, without local fields or spin–orbit coupling. The free electrons' damping isn't calculated, but taken as 0.1 eV. The transitions between bands are smeared by 0.1 eV, and their lifetimes, which would smooth peaks and dips, are left out.", "A reflectance is a flat surface's at normal incidence, and the colour is that of its mirror reflection in daylight. They and ε are means over polarisations. The film is free-standing and has that mean ε, and the sunlight is AM1.5G. The sphere is far smaller than the wavelength, and a value for a range is a mean over photon energy.", "The lowest plasmon is taken as the first energy at which ε₁ rises through zero with an ε₂ under 2, or under 5 if that zero is sharp. The strongest peak of energy loss can lie far higher. Over 8 eV ε₁ often grazes zero, so the plasmon can be many eV wide, and another zero could have counted. Its energy hasn't been tested against measurement."], "structure": {"cell": {"a": 9.468, "c": 11.831}, "sites": [["Sr", "3a", 0, 0, 0], ["Rh", "18f", 0.0197, 0.199, 0.3879], ["Se", "6c", 0, 0, 0.2515], ["Se", "18f", 0.0129, 0.388, 0.2467]], "relaxed_in": "r²SCAN", "starting_structure": "a calculated one from the Alexandria database"}, "values": {"unscreened_plasma_energy_of_free_electrons_eV": 1.51, "least_unscreened_plasma_energy_over_polarisations_eV": 1.21, "polarisation_of_plasmon_and_onset": "across c", "lowest_plasmon_eV": 19.11, "interband_onset_eV": null, "reflectance_percent": {"450 nm": 44, "550 nm": 48, "633 nm": 48, "650 nm": 48}, "permittivity_at_633_nm": {"ε1": 4.7, "ε2": 18}, "interband_ε2": {"0.5 eV": 25, "0.75 eV": 29, "1 eV": 18, "1.25 eV": 20, "1.5 eV": 19, "2 eV": 18, "3 eV": 9.3, "5 eV": 5.1}, "colour_CIELAB": {"L*": 75, "a*": -2, "b*": 4, "C*": 5}, "sunlight_absorbed_by_an_opaque_piece_percent": 52, "daylight_through_a_10_nm_film_percent": 28, "width_of_hyperbolic_range_eV": 0.0, "absorption_of_a_small_sphere_in_water_um2_per_um3": {"400 to 700 nm": 18, "700 to 1350 nm": 5.5}, "mean_interband_ε2_from_800_to_2500_nm": 22}, "ground_state": {"method": "r²SCAN", "program": "dft", "energy_above_hull_meV_per_atom": 103, "magnetic_order": "none"}, "notes_on_the_results": {"notes": ["The free electrons' plasma energy is 1.51 eV (1.6 across c and 1.2 along c). The plasmon is given for light polarised across c, where the crystal conducts best. That polarisation's ε₁ first rises through zero at 0.43 eV, but with an ε₂ of 33 that is too damped to count as a plasmon. The lowest zero that is sharp, or has little loss, is the plasmon at 19.11 eV.", "Up to 8 eV, the mean ε₂ of the transitions between bands has a local peak of 7.3 at 6.1 eV. For light polarised across c, the ε₂ of the transitions between bands is already over 1 at 0.3 eV, the lowest energy that is looked at, so no onset is given. A clear window, in which it stays under 1 just above the plasmon, is looked for only where the plasmon lies under 5 eV.", "At 633 nm, depending on the polarisation, it reflects 45% across c and 53% along c, a contrast of 8 points.", "Between 0.5 and 5 eV, a small sphere of it in water absorbs with its most prominent peak at 4.28 eV, where its cross-section for each volume is 54 μm² per μm³ and ε is 0.24 + 4.7i for the polarisation that absorbs most. The sphere's plasmon needs ε₁ near −3.5 and a small ε₂.", "From 2.28 eV to 4.18 eV, ε₁ is negative for one polarisation and positive for another, and that is the widest of several such stretches. But to count as hyperbolic it has to be larger in size than ε₂ in both, and no such range is 0.05 eV wide. Within that stretch it comes nearest at 3.04 eV, where ε is 1.7 + 9.3i across c and −2.4 + 9.3i along c."]}, "run_times": {"this_property": ["r²SCAN single point with independent-particle optics (15 atoms, 250 k-points, 244 bands, k·p interpolation between the k-points): 2.1 min on 16 vCPUs (Intel Xeon)."]}}